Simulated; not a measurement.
{"formula": "Ca2GaSbSe5", "space_group": "Cmc2_1", "property": "band gap", "method": {"name": "HSE06, without phonons or spin–orbit coupling, but for the values that name the coupling", "program": "dft", "known_error": "In our tests on 150 semiconductors to which it gave 1 to 4 eV, HSE06 missed the measured gap by 0.3 eV on average, and was up to about 1 eV too narrow in ionic ones."}, "notes": ["HSE06's band edges were sought on its k-mesh, at points where the ground state's bands lie at or near their edges, and where its own levels pointed to a narrower gap. So a place that symmetry doesn't fix is usually taken from those bands, and is only rough.", "The change that spin–orbit coupling makes to the gap is from HSE06 made self-consistent with it.", "Coordinates of k are in the reciprocal axes of the conventional cell."], "values": {"band_gap_eV": 1.41, "gap_type": "indirect", "valence_top_at": "near k = (0.2, 1, 0)", "conduction_bottom_at": "Γ", "least_direct_gap_eV": 1.85, "least_direct_gap_at": "Γ", "band_gap_with_spin_orbit_eV": 1.39, "least_direct_gap_with_spin_orbit_eV": 1.81}, "structure": {"cell": {"a": 3.979, "b": 17.992, "c": 12.521}, "sites": [["Ca", "4a", 0, 0.1117, 0], ["Ca", "4a", 0, 0.124, 0.3552], ["Ga", "4a", 0, 0.4458, 0.2534], ["Sb", "4a", 0, 0.2074, 0.6519], ["Se", "4a", 0, 0.0332, 0.6443], ["Se", "4a", 0, 0.2839, 0.9967], ["Se", "4a", 0, 0.3193, 0.3225], ["Se", "4a", 0, 0.3543, 0.6759], ["Se", "4a", 0, 0.4915, 0.9184]], "relaxed_in": "r²SCAN+rVV10", "starting_structure": "a calculated one from the Alexandria database"}, "ground_state": {"method": "r²SCAN+rVV10", "program": "dft", "energy_above_hull_meV_per_atom": 43, "band_gap_eV": 1.05, "band_gap_with_spin_orbit_eV": 1.04, "magnetic_order": "none"}, "run_times": {"this_property": ["HSE06 single point with band energies (18 atoms, 60 k-points, bands at 2 k-points): 39 s on 32 vCPUs (AMD EPYC).", "HSE06 single point (18 atoms, 10 k-points): 19 s on 16 vCPUs (AMD EPYC).", "HSE06+SOC single point (18 atoms, 10 k-points): 77 s on 32 vCPUs (AMD EPYC).", "Together these used 67 vCPU-minutes."]}}